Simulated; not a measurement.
{"reaction": "[Sc(H₂O)₇]³⁺ + C₅H₇O₂⁻ ⇌ [Sc(C₅H₇O₂)(H₂O)₅]²⁺ + 2 H₂O", "what": "Binding of C₅H₇O₂⁻, to give Sc(III) with 1 × acetylacetonate, at a net charge of +2", "ligand": {"name": "acetylacetonate", "as_a_neutral_molecule": "C₅H₈O₂", "SMILES_without_its_movable_protons,_and_with_its_donors_numbered": "CC(=[O:1])[CH-:3]C(C)=[O:2]"}, "about": "An equilibrium in water at 25 °C and infinite dilution, of the sort that decides what wet etches, cleans and polishes dissolve and keep in solution. A complex here has one central atom, and is given in its lowest form found, with whatever number of bound waters that has. Ions and ligands are crossed to fill series, so many of these species would really precipitate, polymerise or react further, or form too slowly to be seen, and none of that is considered.", "series": ["Binding of C₅H₇O₂⁻, to give M(III) with 1 × acetylacetonate, at a net charge of +2", "Binding of L, with a charge of −1, to give Sc(III) with 1 × L, at a net charge of +2", "Binding of C₅H₇O₂⁻, to give Sc(III) with n × acetylacetonate, at a net charge of +3 − n"], "method": {"solvent": "There are two models of the water, both inside a continuum. The fuller one gives each solute 12 explicit outer waters, beyond any that are bound to its centre. The other has no outer waters. The continuum has no hydrogen bonds, and hydrates small or highly charged ions too weakly, so without outer waters a reaction that neutralises charge is often too favourable by many powers of ten.", "structures": "The learned potential OrbMol-v2, with a cheap continuum and corrections from DFT, searched the number of bound waters, the donors, the protons' places, the shape and the conformation. The lowest forms were then relaxed in B3LYP-D4 by PySCF, in C-PCM water with SMD's radii, with def2-SVP on H to F, def2-TZVP on heavier atoms (less the main groups' f functions), and diffuse functions on N, chalcogens and halogens. They were ranked by their free energy in ωB97M-V, the main method, less 8 kJ/mol for each bound water, which is our estimate of its gain from outer waters. The lowest was given outer waters, as were any close second and any likely form with one or two more bound waters, which may last only among outer ones. The lowest of those was then taken, by that method and the potential's vibrations, or by DFT's own where those were in doubt. It's used in every method. The model with no outer waters uses the form from which that cluster was begun, which needn't be its own lowest. Except under its clusters, a species is described below as it is with no outer waters.", "outer_waters": "The learned potential searched about 250 arrangements of the outer waters on that form, and B3LYP-D4 relaxed the whole of the likeliest cluster in which the solute keeps its protons and ligands. Its vibrations are from one-sided differences of DFT's forces, less the potential's estimate of their anharmonic error. A solute X has the chemical potential of X(H₂O)₁₂, less that of (H₂O)₁₂ at a twelfth of the liquid's concentration. One minimum so stands for the liquid's many arrangements. Bound waters may come off as it relaxes, which leaves more than 12 outer ones, and those further ones are subtracted at water's own chemical potential. The solute's conformation isn't searched again among the waters, so it may keep an inner hydrogen bond that they would really open. A free ligand, or an ion with only water's ligands, usually has the mean of two or three independent searches. Any CCSD(T) value with outer waters is ωB97M-V's, plus what CCSD(T) changes in the reaction without them, in which each proton is for this counted as H₃O⁺ less H₂O. There is none if a species has another form among the waters.", "free_energies": "All methods share the terms for nuclear motion: a rigid rotor with B3LYP-D4's unscaled harmonic vibrations, from differences of its forces, with Grimme's free-rotor entropy for modes under about 100 cm⁻¹. Small imaginary wavenumbers, which waters' nearly free turns often give, count as real. The terms include the spin's multiplicity and the symmetry number, which for a complex and its clusters is that of its donors on the nearest ideal polyhedron, halved if it's chiral and its ligand isn't. A linear complex has the whole molecule's, if that is larger. Other forms, conformers and orbital degeneracy aren't counted. Solutes are at 1 mol/L, and water is the pure liquid.", "energies": "Final energies are single points by PySCF, in the def2-TZVPD basis with density fitting, in SMD's continuum of water at 25 °C, with SMD18's radii for Br and I and at least 2 Å for each metal. Elements past Kr have def2's scalar-relativistic core potentials, and there is no other relativity, no spin–orbit coupling and no counterpoise correction. The second continuum is C-PCM, with 1.2 times the van der Waals radii (1.32 Å for H, and at least 2.4 Å for metals) and no surface tensions. The values in a vacuum are on the same structures. There most ions with two or more negative charges don't bind their last electrons, which only the basis holds in.", "water": "With outer waters, a water molecule's chemical potential is the step from (H₂O)₁₂ to (H₂O)₁₃, by the means of about 16 searches of each. Without them, it's that of one molecule in the continuum, at 55.34 mol/L.", "properties": "Charges, spins and Wiberg's bond orders are of ωB97M-V's orbitals in SMD, in intrinsic atomic orbitals that are built on the free atoms' Hartree–Fock orbitals. The frontier levels are that calculation's too, where the lowest empty one is often a diffuse state, and the dipole is about the centre of mass.", "tests": "Of 464 species that were searched again with twice the starts, 13 came out over 14 kJ/mol lower with outer waters, which is 2.5 powers of ten in a constant, and 13 as much higher. The largest fall was 25 kJ/mol. Of 925 searches of outer waters on ions that had several, 1 ended over 25 kJ/mol above their middle one, or the lower of two. Such a stray is left out, but wouldn't be noticed in a complex with a ligand, which nearly always has only one. In 189 reactions with no outer waters, ωB97M-V/def2-QZVPPD was 2.9 kJ/mol from the main method on average (4.2% of their free energies' mean size). In 189 reactions with no outer waters, ωB97M-V by Psi4 was 0.9 kJ/mol from the main method on average (1.3% of their free energies' mean size).", "runs": "The runs below include those on rival forms, whose warnings needn't apply to the forms that are used."}, "results": [{"model": "with 12 outer waters", "equation": "[Sc(H₂O)₇]³⁺ + C₅H₇O₂⁻ ⇌ [Sc(C₅H₇O₂)(H₂O)₅]²⁺ + 2 H₂O", "known_error": "Against 553 binding constants that were measured, or follow from measured constants, ωB97M-V's values with 12 outer waters were 2.5 powers of ten off on average (50% of their mean size), with a mean error of +1.8. The other methods' average misses were: PBE0-D3(BJ) 3.3, r²SCAN-D4 2.9, CCSD(T) 2.5 (on 131). Between like-charged cases that differ only in the ion or the ligand, the 2741 changes were off by 67% of their measured mean size, and 92% of the 1754 of a power of ten or more had the right sign. Within one oxidation state, the 2708 changes were off by 67% of their measured mean size, and 92% of the 1736 of a power of ten or more had the right sign. The check of ωB97M-V, whose marks were 2 powers of ten, 50% and 85%, was missed. For the 172 with a ligand that we class, like this one, as binding by two donors, the mean error was +2.3, with a standard deviation of 1.8. For the 51 with this case's charges, the mean error was +0.3, with a standard deviation of 2.1. For the 7 with this ion, the mean error was +0.7, with a standard deviation of 2.4. For the 27 with this ligand, the mean error was +2.8, with a standard deviation of 1.5.", "scatter": "Independent searches of one solute's outer waters scatter by about 6 kJ/mol, which here is a standard deviation of about 1.4 in the value.", "log₁₀ K of binding": {"ωB97M-V": 10.6, "PBE0-D3(BJ)": 11.3, "r²SCAN-D4": 10.7}, "agreement": "The 3 methods agree in sign, and span 0.7, or 7% of ωB97M-V's value. They share the structures and the model of the water, whose errors aren't in that spread."}, {"model": "with no outer waters", "equation": "[Sc(H₂O)₇]³⁺ + C₅H₇O₂⁻ ⇌ [Sc(C₅H₇O₂)(H₂O)₅]²⁺ + 2 H₂O", "known_error": "Against 553 binding constants that were measured, or follow from measured constants, ωB97M-V's values with no outer waters were 9.3 powers of ten off on average (185% of their mean size), with a mean error of +9.3. The other methods' average misses were: PBE0-D3(BJ) 10.0, r²SCAN-D4 10.1, LC-ωPBE-D3(BJ) 10.4, CCSD(T) 9.1 (on 188). Between like-charged cases that differ only in the ion or the ligand, the 2741 changes were off by 121% of their measured mean size, and 93% of the 1754 of a power of ten or more had the right sign. Within one oxidation state, the 2708 changes were off by 120% of their measured mean size, and 93% of the 1736 of a power of ten or more had the right sign. The check of ωB97M-V, whose marks were 2 powers of ten, 50% and 85%, was missed. For the 172 with a ligand that we class, like this one, as binding by two donors, the mean error was +9.8, with a standard deviation of 4.6. For the 51 with this case's charges, the mean error was +10.5, with a standard deviation of 5.4. For the 7 with this ion, the mean error was +13.3, with a standard deviation of 3.9. For the 27 with this ligand, the mean error was +10.1, with a standard deviation of 3.0.", "log₁₀ K of binding": {"ωB97M-V": 21.3, "PBE0-D3(BJ)": 21.7, "r²SCAN-D4": 21.6, "LC-ωPBE-D3(BJ)": 21.9}, "agreement": "The 4 methods agree in sign, and span 0.6, or 3% of ωB97M-V's value. They share the structures and the model of the water, whose errors aren't in that spread.", "in_another_continuum": {"ωB97M-V in C-PCM": 31.4}}], "free_energy's_parts_kJ_per_mol": {"ωB97M-V energy in a vacuum": -1369.7, "ωB97M-V SMD solvation": 1259.2, "B3LYP-D4 nuclear motion, with spin and symmetry": -11.3, "total with no outer waters": -121.8, "ωB97M-V change to the model with outer waters": 61.2, "total with 12 outer waters": -60.6}, "species": [{"species": "[Sc(H₂O)₇]³⁺", "spin": "singlet", "coordination_number": 7, "shape": "capped octahedral", "bonds_to_the_centre": [{"donor": "H₂O", "B3LYP-D4_lengths_Å": [2.16, 2.173, 2.178, 2.189, 2.195, 2.199, 2.212], "ωB97M-V_bond_orders": [0.38, 0.36, 0.37, 0.35, 0.35, 0.35, 0.33]}], "ωB97M-V_charges_e": {"Sc": 1.55, "H₂O, on average": 0.21}, "most_positive_proton": {"on": "O", "ωB97M-V_charge_e": 0.447, "B3LYP-D4_bond_length_Å": 0.972}, "ωB97M-V_levels_eV": {"highest filled": -12.753, "lowest empty": 0.235}, "ωB97M-V_dipole_D": 4.63, "ωB97M-V_SMD_solvation_energy_kJ_per_mol": -1905.3, "B3LYP-D4_zero_point_energy_kJ_per_mol": 456.4, "symmetry_number": 3, "searched": {"relaxations by the learned potential": 264, "constitutions ranked by DFT": 11, "forms that DFT began to relax": 6}, "other_forms": [{"form": "[Sc(H₂O)₈]³⁺", "spin": "singlet", "shape": "square antiprismatic", "donors": {"H₂O": 8}, "free_energy_above_it_with_no_outer_waters_kJ_per_mol": {"ωB97M-V": 6.5, "PBE0-D3(BJ)": 12.3, "r²SCAN-D4": 4.6, "LC-ωPBE-D3(BJ)": 13.4}}, {"form": "[Sc(H₂O)₆]³⁺", "spin": "singlet", "shape": "octahedral", "donors": {"H₂O": 6}, "free_energy_above_it_with_no_outer_waters_kJ_per_mol": {"ωB97M-V": -2.6, "PBE0-D3(BJ)": -6.2, "r²SCAN-D4": 3.5, "LC-ωPBE-D3(BJ)": -10.1}}], "forms_compared_with_outer_waters": {"about": "Each is from its own search, and as DFT left it. Their free energies are by ωB97M-V and the learned potential's vibrations, and are unsure by about 10 kJ/mol. ", "forms": [{"form": "[Sc(H₂O)₇]³⁺", "spin": "singlet", "shape": "capped trigonal prismatic", "donors": {"H₂O": 7}, "free_energy_kJ_per_mol": 0}, {"form": "[Sc(H₂O)₈]³⁺", "spin": "singlet", "shape": "square antiprismatic", "donors": {"H₂O": 8}, "free_energy_kJ_per_mol": 9}]}, "its_clusters_with_outer_waters": [{"hydrogen_bonds_given_to_the_outer_waters": 12, "hydrogen_bonds_taken_from_them": 1, "ωB97M-V_charge_on_them_e": 0.93, "B3LYP-D4_bonds_to_the_centre_Å": {"H₂O": [2.141, 2.158, 2.164, 2.188, 2.199, 2.228, 2.256]}, "ωB97M-V_chemical_potential_less_that_with_no_outer_waters_kJ_per_mol": -60.4}, {"hydrogen_bonds_given_to_the_outer_waters": 13, "hydrogen_bonds_taken_from_them": 3, "ωB97M-V_charge_on_them_e": 0.87, "B3LYP-D4_bonds_to_the_centre_Å": {"H₂O": [2.143, 2.181, 2.2, 2.211, 2.22, 2.227, 2.238]}, "ωB97M-V_chemical_potential_less_that_with_no_outer_waters_kJ_per_mol": -45.9}]}, {"species": "C₅H₇O₂⁻", "spin": "singlet", "ωB97M-V_most_negative_donor's_charge_e": -0.73, "ωB97M-V_levels_eV": {"highest filled": -7.917, "lowest empty": 1.159}, "ωB97M-V_dipole_D": 3.38, "ωB97M-V_SMD_solvation_energy_kJ_per_mol": -252.1, "B3LYP-D4_zero_point_energy_kJ_per_mol": 285.4, "symmetry_number": 1, "searched": {"relaxations by the learned potential": 176, "constitutions ranked by DFT": 1, "forms that DFT began to relax": 3}, "its_clusters_with_outer_waters": [{"hydrogen_bonds_given_to_the_outer_waters": 0, "hydrogen_bonds_taken_from_them": 6, "ωB97M-V_charge_on_them_e": -0.41, "ωB97M-V_chemical_potential_less_that_with_no_outer_waters_kJ_per_mol": -14.3}, {"hydrogen_bonds_given_to_the_outer_waters": 0, "hydrogen_bonds_taken_from_them": 5, "ωB97M-V_charge_on_them_e": -0.37, "ωB97M-V_chemical_potential_less_that_with_no_outer_waters_kJ_per_mol": -11.1}, {"hydrogen_bonds_given_to_the_outer_waters": 0, "hydrogen_bonds_taken_from_them": 5, "ωB97M-V_charge_on_them_e": -0.37, "ωB97M-V_chemical_potential_less_that_with_no_outer_waters_kJ_per_mol": -7.1}]}, {"species": "[Sc(C₅H₇O₂)(H₂O)₅]²⁺", "spin": "singlet", "coordination_number": 7, "shape": "capped trigonal prismatic", "opposite_each_other": ["H₂O and H₂O"], "bonds_to_the_centre": [{"donor": "carbonyl O of C₅H₇O₂", "B3LYP-D4_lengths_Å": [2.072, 2.074], "ωB97M-V_bond_orders": [0.49, 0.49]}, {"donor": "H₂O", "B3LYP-D4_lengths_Å": [2.203, 2.207, 2.22, 2.22, 2.28], "ωB97M-V_bond_orders": [0.34, 0.34, 0.33, 0.33, 0.28]}], "ωB97M-V_charges_e": {"Sc": 1.45, "C₅H₇O₂": -0.37, "H₂O, on average": 0.18}, "most_positive_proton": {"on": "O", "ωB97M-V_charge_e": 0.441, "B3LYP-D4_bond_length_Å": 0.971}, "ωB97M-V_levels_eV": {"highest filled": -9.188, "lowest empty": 0.358}, "ωB97M-V_dipole_D": 15.5, "ωB97M-V_SMD_solvation_energy_kJ_per_mol": -836.5, "B3LYP-D4_zero_point_energy_kJ_per_mol": 615.5, "symmetry_number": 2, "searched": {"relaxations by the learned potential": 220, "constitutions ranked by DFT": 30, "forms that DFT began to relax": 9}, "other_forms": [{"form": "[Sc(C₅H₇O₂)(H₂O)₆]²⁺", "spin": "singlet", "shape": "square antiprismatic", "donors": {"carbonyl O of C₅H₇O₂": 2, "H₂O": 6}, "free_energy_above_it_with_no_outer_waters_kJ_per_mol": {"ωB97M-V": 10.7, "PBE0-D3(BJ)": 16.9, "r²SCAN-D4": 8.8, "LC-ωPBE-D3(BJ)": 17.8}}, {"form": "[Sc(C₅H₇O₂)(H₂O)₄]²⁺", "spin": "singlet", "shape": "octahedral", "donors": {"carbonyl O of C₅H₇O₂": 2, "H₂O": 4}, "free_energy_above_it_with_no_outer_waters_kJ_per_mol": {"ωB97M-V": -2.7, "PBE0-D3(BJ)": -7.9, "r²SCAN-D4": 0.2, "LC-ωPBE-D3(BJ)": -9.6}}], "B3LYP-D4_harmonic_wavenumbers_cm⁻¹": "32 33 42 90 98 105 107 114 126 139 152 162 171 177 182 191 201 204 213 226 230 250 255 258 282 294 303 316 322 357 366 381 426 429 443 539 542 552 560 568 575 615 670 676 817 962 968 1025 1026 1037 1048 1203 1308 1350 1357 1369 1420 1421 1435 1436 1549 1562 1564 1565 1571 1582 1593 3034 3035 3109 3110 3160 3160 3230 3749 3749 3750 3752 3755 3827 3831 3832 3832 3837", "B3LYP-D4_atoms_Å": "Sc 0.000 0.000 0.000; C -1.975 -3.858 0.891; C -1.480 -2.752 0.006; O -0.886 -1.779 0.595; C -1.671 -2.804 -1.384; C -1.221 -1.794 -2.247; C -1.447 -1.890 -3.727; O -0.601 -0.747 -1.837; H -2.678 -3.441 1.631; H -1.125 -4.278 1.454; H -2.470 -4.656 0.324; H -2.187 -3.663 -1.809; H -2.018 -1.009 -4.063; H -0.474 -1.860 -4.244; H -1.984 -2.805 -4.008; O 1.008 1.851 0.870; O -1.242 1.633 -0.803; O 1.716 0.385 -1.354; O -1.172 0.527 1.810; O 1.606 -0.985 1.149; H 1.599 1.738 1.632; H 1.471 2.450 0.263; H -1.316 1.736 -1.766; H -1.219 2.526 -0.424; H 2.603 0.587 -1.012; H 1.834 -0.211 -2.110; H -1.435 -0.186 2.413; H -0.940 1.295 2.356; H 1.362 -1.584 1.873; H 2.400 -0.506 1.437", "forms_compared_with_outer_waters": {"about": "Each is from its own search, and as DFT left it. Their free energies are by ωB97M-V and the learned potential's vibrations, and are unsure by about 10 kJ/mol. ", "forms": [{"form": "[Sc(C₅H₇O₂)(H₂O)₅]²⁺", "spin": "singlet", "shape": "capped trigonal prismatic", "donors": {"carbonyl O of C₅H₇O₂": 2, "H₂O": 5}, "free_energy_kJ_per_mol": 0}, {"form": "[Sc(C₅H₇O₂)(H₂O)₆]²⁺", "spin": "singlet", "shape": "square antiprismatic", "donors": {"carbonyl O of C₅H₇O₂": 2, "H₂O": 6}, "free_energy_kJ_per_mol": 7}]}, "its_clusters_with_outer_waters": [{"hydrogen_bonds_given_to_the_outer_waters": 9, "hydrogen_bonds_taken_from_them": 3, "ωB97M-V_charge_on_them_e": 0.55, "B3LYP-D4_bonds_to_the_centre_Å": {"carbonyl O of C₅H₇O₂": [2.132, 2.136], "H₂O": [2.185, 2.199, 2.212, 2.213, 2.281]}, "ωB97M-V_chemical_potential_less_that_with_no_outer_waters_kJ_per_mol": -20.8}], "the_first_cluster's_B3LYP-D4_atoms_Å": "Sc 0.000 0.000 0.000; C -2.063 -3.780 1.251; C -1.626 -2.721 0.280; O -0.831 -1.825 0.735; C -2.072 -2.743 -1.050; C -1.649 -1.821 -2.016; C -2.114 -1.952 -3.438; O -0.848 -0.846 -1.764; H -2.549 -3.299 2.116; H -1.174 -4.308 1.632; H -2.751 -4.503 0.797; H -2.749 -3.538 -1.357; H -2.537 -0.993 -3.777; H -1.245 -2.169 -4.082; H -2.857 -2.750 -3.559; O 1.112 1.779 0.897; O -1.082 1.714 -0.816; O 1.665 0.178 -1.424; O -1.410 0.548 1.614; O 1.648 -0.962 1.121; H 2.019 1.558 1.206; H 1.238 2.520 0.242; H -0.737 2.141 -1.643; H -1.285 2.467 -0.196; H 2.429 0.787 -1.274; H 1.441 0.250 -2.380; H -1.711 -0.185 2.171; H -1.160 1.292 2.226; H 1.377 -1.336 1.995; H 2.470 -0.442 1.270; O 1.607 3.729 -0.908; H 1.223 4.546 -0.520; H 1.052 3.517 -1.696; O -0.358 2.479 3.144; H 0.346 2.401 2.464; H -0.107 1.818 3.837; O 0.228 5.814 0.298; H 0.612 6.218 1.093; H -0.055 6.562 -0.252; O 0.580 -4.324 4.495; H 1.470 -4.706 4.428; H 0.396 -4.302 5.447; O 3.703 1.988 -1.075; H 4.343 2.131 -1.788; H 3.121 2.784 -1.052; O 0.226 0.411 4.852; H 0.247 -0.408 4.300; H 1.095 0.449 5.279; O -0.010 2.929 -2.973; H -0.625 3.490 -3.502; H 0.185 2.126 -3.504; O -1.666 3.797 0.825; H -1.452 3.501 1.727; H -1.035 4.530 0.650; O 0.318 -1.868 3.290; H -0.316 -2.003 2.555; H 0.429 -2.747 3.725; O 3.662 0.863 1.385; H 4.266 1.156 2.083; H 3.954 1.286 0.544; O 0.453 0.389 -3.848; H 0.574 -0.138 -4.651; H -0.199 -0.093 -3.289; O -1.746 4.493 -4.423; H -2.602 4.602 -3.979; H -1.428 5.399 -4.564"}], "run_times": ["a search by a learned potential (OrbMol-v2, with a cheap continuum), with single points by B3LYP-D4 in C-PCM water in PySCF, 3 runs (3 to 28 atoms): 18 to 490 s each on 8 vCPUs (AMD EPYC).", "relaxation of the likeliest forms by B3LYP-D4 in C-PCM water, in PySCF (28 atoms): 614 s on 8 vCPUs (AMD EPYC).", "a search by a learned potential (OrbMol-v2, with a cheap continuum), with single points and forces by B3LYP-D4 in C-PCM water in PySCF (28 atoms): 324 s on 8 vCPUs (AMD EPYC).", "relaxation of the likeliest forms by B3LYP-D4 in C-PCM water, in PySCF, 2 runs (3 to 14 atoms): 17 to 129 s each on 4 vCPUs (AMD EPYC).", "vibrations by B3LYP-D4 in C-PCM water, in PySCF, 2 runs (3 to 14 atoms): 5 to 218 s each on 4 vCPUs (AMD EPYC).", "def2-TZVPD single points in PySCF, in four functionals in SMD water, and in ωB97M-V also in C-PCM and a vacuum, 8 runs (3 to 27 atoms): 11 to 1,200 s each on 4 vCPUs (AMD EPYC, Intel Xeon).", "vibrations by B3LYP-D4 in C-PCM water, in PySCF, 6 runs (19 to 33 atoms): 213 to 1,761 s each on 16 vCPUs (AMD EPYC).", "a search of outer waters by a learned potential (OrbMol-v2, with a cheap continuum), 9 runs (50 to 69 atoms): 739 to 2,073 s each on 32 vCPUs (AMD EPYC, Intel Xeon).", "relaxation with outer waters by B3LYP-D4 in C-PCM water, in PySCF, 7 runs (50 to 61 atoms): 524 to 1,147 s each on 16 vCPUs (AMD EPYC, Intel Xeon).", "def2-TZVPD single points in PySCF, in three functionals in SMD water, 6 runs (58 to 69 atoms): 650 to 2,092 s each on 32 vCPUs (AMD EPYC, Intel Xeon).", "vibrations with outer waters by B3LYP-D4 in C-PCM water, in PySCF, 14 runs (50 to 66 atoms): 952 to 4,983 s each on 32 vCPUs (AMD EPYC, Intel Xeon).", "def2-TZVPD single points in PySCF, in three functionals in SMD water, 3 runs (50 atoms): 1,127 to 1,220 s each on 16 vCPUs (AMD EPYC).", "a search by a learned potential (OrbMol-v2, with a cheap continuum), with single points and forces by B3LYP-D4 in C-PCM water in PySCF (36 atoms): 1,084 s on 16 vCPUs (AMD EPYC).", "relaxation of the likeliest forms by B3LYP-D4 in C-PCM water, in PySCF (36 atoms): 1,338 s on 16 vCPUs (AMD EPYC).", "def2-TZVPD single points in PySCF, in four functionals in SMD water, and in ωB97M-V also in C-PCM and a vacuum, 3 runs (30 to 33 atoms): 835 to 1,162 s each on 8 vCPUs (AMD EPYC, Intel Xeon).", "relaxation with outer waters by B3LYP-D4 in C-PCM water, in PySCF, 2 runs (66 to 69 atoms): 742 to 989 s each on 32 vCPUs (AMD EPYC)."]}